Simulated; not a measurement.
{"material": "amorphous SiO₂/largely crystalline HfO₂ with an oxide layer of 75% Ba and 25% Ge", "family": "dipole layers between amorphous silica and largely crystalline hafnia", "design": {"dopant": "Ba", "codopant": "Ge", "share": 25}, "added_cations_1e14_per_cm2": {"Ba": 5.44, "Ge": 1.81}, "method": "Learned potentials made this structure. NEP89 quenched the two films, and PET-MAD relaxed them, and then, with every mass set to 25 u, melted the middle of the stack at 5000 K, held it at 3200 K for 4.5 ps, cooled it to 1400 K in 9 ps and then to 100 K, and relaxed it. r²SCAN at 500 eV (PAW, Γ point, dipole correction) then relaxed it for up to 12 steps, towards 0.12 eV/Å. Atoms tagged 0 stayed where the potentials put them, and those tagged 2 moved as one body. The undoped stacks' and crystalline oxides' values were calculated beforehand in the DFT code, with the same PAW files. A threshold shift is the vacuum step of a blank, which is the same stack with a layer of HfO₂, less this stack's.", "check_against_measurements": "This method missed its check: for six elements, differences between mean shifts were 0.32 V off, where 0.25 was allowed and predicting no change gives 0.44. That supports a large change's direction, and not its size. The other quantities are unchecked. No measured shift was compared for Ba. No measured shift was compared for Ge.", "limits": "There is no silicon channel, gate metal or fixed charge, and the layer was put at the interface by hand. The potentials have no explicit long-range electrostatics. PET-MAD's energies favour large dipoles more than r²SCAN's do, so it probably exaggerates differences between layers. The slab's free faces can set its gap. The melt's height is fixed by an assumed volume for each oxide, which the added thickness mostly repeats.", "note": "This is one small glass. Its step scatters from glass to glass by 0.6 to 1.2 V, depending on the layer, so only the mean of many is a prediction. A state's shares are as the DFT code divides it among the atoms, and another division would give other shares.", "zero_of_the_shifts": "The blank only adds HfO₂ to HfO₂, which should shift nothing, yet its vacuum step lies 0.26 ± 0.05 V from that of the stack with no layer, for an unknown cause. So the zero of these shifts is unsure by about that much, and those from the blank were mostly more negative than the measured ones.", "threshold_shift_of_all_cells_V": {"mean": -1.152, "standard_error": 0.093, "cells": 126, "mean_from_the_stack_with_no_layer": -0.889}, "r2SCAN": {"vacuum_step_hafnia_less_silica_eV": -0.659, "slab_gap_eV": 4.227, "highest_filled_state_shares": {"O": 0.93, "Si": 0.03, "Hf": 0.02, "Ge": 0.0, "Ba": 0.03}, "lowest_empty_state_shares": {"O": 0.41, "Si": 0.0, "Hf": 0.59, "Ge": 0.0, "Ba": 0.0}, "threshold_shift_V": -1.163, "largest_force_left_eV_per_angstrom": 0.351, "dopants": {"Ba": {"effective_coordination_number": 5.16, "oxygen_bond_angstrom": 2.688, "share_of_its_oxygens_on_Si": 0.54, "share_of_its_oxygens_on_Hf": 0.42}, "Ge": {"effective_coordination_number": 3.91, "oxygen_bond_angstrom": 1.748, "share_of_its_oxygens_on_Si": 0.12, "share_of_its_oxygens_on_Hf": 0.62}}, "Si_O_Si_bridges": 44, "oxygens_on_one_Si": 9, "O_O_bonds": 0}, "structure_from_the_learned_potentials": {"cell_angstrom": [10.5, 10.5, 29.0], "elements": "O O Si O O O O O O Si Si Si Si O O Si O Si O O O Si Si O O Si O O Si O O O O Si O Si Si O O Si O O O O O O O O Si O O O Si O O O O Si Si Si Si O Si Si O O O O O Si O O Hf O O Hf O Hf Hf O O O Hf Hf O O Hf O Hf O Hf O O O Hf O Hf O O O O O Hf O O O O O O O O O O O O O O O O Hf O O Hf Hf O O O Hf O O Hf Hf O O O Hf O O Hf Hf O Hf Hf Hf Ge Ba Ba O O O O Ba Ba O O Ba O Ba O O Ge O", "tags": "110010010100100011101110111010101001111001101001011001010110000100111010212121212121211122222212111112212222111211112111111211222211222212212122111111111111111111", "positions_angstrom": [[8.595, 9.653, 15.37], [4.701, 8.71, 9.681], [0.344, 5.976, 5.954], [9.718, 9.804, 5.142], [3.32, 4.814, 9.512], [4.152, 6.838, 7.641], [7.251, 0.693, 5.027], [7.724, 5.253, 11.597], [0.529, 8.757, 7.261], [5.47, 9.391, 11.014], [0.458, 9.596, 8.633], [3.5, 6.407, 6.214], [8.298, 4.334, 17.008], [6.832, 5.11, 6.504], [0.654, 3.058, 7.686], [5.507, 4.121, 6.372], [7.163, 0.16, 9.391], [8.668, 8.806, 10.655], [8.001, 5.237, 8.943], [6.113, 8.684, 7.646], [1.258, 2.442, 10.271], [4.856, 4.259, 9.351], [7.235, 5.953, 10.242], [4.323, 5.068, 5.757], [10.022, 8.054, 11.499], [1.105, 8.077, 11.075], [3.804, 6.366, 11.668], [5.189, 3.599, 7.88], [0.376, 2.053, 8.982], [5.562, 2.706, 5.5], [6.986, 5.28, 16.91], [8.28, 10.356, 7.23], [5.138, 0.493, 11.087], [6.818, 10.139, 7.913], [4.544, 0.043, 5.11], [1.348, 2.846, 11.944], [2.726, 5.508, 10.844], [7.01, 9.019, 11.374], [9.494, 9.138, 9.212], [5.759, 1.071, 5.664], [3.595, 9.379, 7.261], [9.044, 4.159, 15.625], [5.006, 3.044, 10.387], [9.48, 6.137, 6.884], [2.011, 4.4, 11.769], [8.721, 3.647, 7.234], [3.735, 7.748, 5.252], [1.455, 9.134, 9.868], [0.486, 8.895, 5.627], [9.307, 2.032, 9.469], [7.991, 7.367, 10.046], [1.92, 6.02, 6.432], [4.563, 8.34, 8.065], [7.335, 2.054, 11.066], [1.916, 9.595, 5.182], [5.716, 5.584, 9.784], [0.292, 7.362, 5.058], [3.623, 7.64, 12.66], [5.707, 1.99, 11.39], [8.717, 0.44, 5.758], [3.476, 9.358, 5.632], [0.119, 4.393, 5.475], [10.071, 3.192, 6.469], [8.277, 1.021, 10.256], [9.642, 1.796, 5.757], [0.574, 0.648, 8.257], [4.611, 8.848, 12.299], [2.186, 1.967, 12.929], [5.632, 2.41, 12.913], [8.234, 5.179, 7.371], [8.234, 7.812, 18.278], [5.866, 0.78, 7.26], [6.569, 5.912, 22.447], [6.259, 8.415, 19.609], [4.821, 7.026, 22.156], [6.45, 6.802, 18.262], [6.568, 4.539, 23.919], [4.808, 4.259, 19.815], [1.322, 3.249, 23.547], [4.738, 0.432, 18.284], [3.071, 4.54, 23.918], [8.304, 0.224, 18.273], [8.321, 8.499, 23.542], [3.053, 1.798, 18.267], [1.323, 9.754, 21.96], [9.974, 3.033, 20.079], [8.36, 4.256, 19.924], [4.044, 7.072, 14.105], [3.069, 5.912, 22.444], [3.07, 9.789, 23.919], [10.07, 0.666, 22.443], [10.07, 4.542, 23.919], [3.071, 2.099, 23.973], [6.571, 7.349, 23.972], [1.327, 9.538, 19.834], [1.322, 4.503, 21.963], [10.135, 6.964, 18.346], [10.066, 5.639, 20.364], [3.05, 3.172, 19.878], [6.582, 0.411, 20.247], [1.33, 8.178, 18.268], [8.319, 4.504, 21.964], [8.321, 3.248, 23.546], [6.813, 1.346, 16.394], [10.071, 2.101, 23.971], [3.07, 7.348, 23.969], [4.821, 1.777, 22.156], [10.071, 7.352, 23.97], [9.124, 5.142, 18.173], [4.885, 2.969, 18.194], [4.687, 5.824, 18.514], [8.319, 9.753, 21.959], [9.865, 1.327, 16.525], [10.096, 0.382, 20.26], [1.338, 0.367, 18.301], [3.012, 0.412, 20.33], [8.32, 7.028, 22.155], [2.881, 2.135, 16.383], [3.264, 8.4, 19.76], [6.417, 1.706, 18.492], [2.957, 5.633, 20.347], [5.686, 7.723, 16.551], [10.161, 1.596, 18.586], [6.57, 0.663, 22.446], [10.018, 8.413, 19.944], [6.752, 5.684, 20.102], [10.07, 9.792, 23.912], [1.322, 8.499, 23.543], [4.82, 9.75, 21.962], [1.322, 1.78, 22.156], [8.21, 9.329, 19.787], [1.233, 4.236, 19.874], [4.821, 4.501, 21.961], [6.571, 2.099, 23.972], [6.571, 9.79, 23.918], [4.821, 8.496, 23.545], [3.021, 6.719, 16.57], [8.32, 1.78, 22.155], [3.07, 0.663, 22.447], [2.863, 6.776, 18.587], [1.32, 7.029, 22.154], [4.747, 9.75, 19.898], [10.07, 5.914, 22.447], [4.821, 3.248, 23.545], [4.106, 7.794, 15.737], [8.034, 7.298, 15.019], [0.903, 9.424, 15.938], [10.127, 7.169, 16.388], [1.148, 2.918, 18.232], [10.332, 3.196, 12.379], [1.526, 6.588, 10.441], [8.017, 3.209, 13.436], [1.278, 4.04, 15.818], [9.004, 10.442, 11.2], [6.589, 3.119, 20.047], [10.019, 4.905, 10.497], [2.067, 8.194, 12.408], [4.091, 1.071, 14.401], [3.446, 9.363, 15.548], [1.288, 5.544, 18.322], [8.318, 0.477, 16.397], [8.147, 2.99, 18.022]]}, "structure_after_r2SCAN": {"cell_angstrom": [10.5, 10.5, 29.0], "elements": "O O Si O O O O O O Si Si Si Si O O Si O Si O O O Si Si O O Si O O Si O O O O Si O Si Si O O Si O O O O O O O O Si O O O Si O O O O Si Si Si Si O Si Si O O O O O Si O O Hf O O Hf O Hf Hf O O O Hf Hf O O Hf O Hf O Hf O O O Hf O Hf O O O O O Hf O O O O O O O O O O O O O O O O Hf O O Hf Hf O O O Hf O O Hf Hf O O O Hf O O Hf Hf O Hf Hf Hf Ge Ba Ba O O O O Ba Ba O O Ba O Ba O O Ge O", "tags": "110010010100100011101110111010101001111001101001011001010110000100111010212121212121211122222212111112212222111211112111111211222211222212212122111111111111111111", "positions_angstrom": [[7.389, 10.357, 15.057], [4.702, 8.665, 9.685], [0.344, 5.976, 5.954], [9.718, 9.804, 5.142], [3.293, 4.766, 9.555], [4.152, 6.838, 7.641], [7.251, 0.693, 5.027], [7.637, 5.384, 11.572], [0.529, 8.757, 7.261], [5.469, 9.341, 11.019], [0.458, 9.596, 8.633], [3.5, 6.407, 6.214], [7.236, 5.166, 16.697], [6.832, 5.11, 6.504], [0.654, 3.058, 7.686], [5.507, 4.121, 6.372], [7.141, 0.096, 9.414], [8.634, 8.796, 10.607], [7.979, 5.24, 8.938], [6.113, 8.684, 7.646], [1.091, 2.524, 10.256], [4.83, 4.226, 9.357], [7.172, 6.008, 10.182], [4.323, 5.068, 5.757], [9.969, 7.986, 11.408], [1.056, 8.037, 10.991], [3.712, 6.291, 11.779], [5.189, 3.599, 7.88], [0.291, 2.054, 8.959], [5.562, 2.706, 5.5], [5.932, 6.125, 16.587], [8.28, 10.356, 7.23], [5.104, 0.424, 11.068], [6.818, 10.139, 7.913], [4.544, 0.043, 5.11], [1.185, 2.824, 11.928], [2.673, 5.446, 10.879], [7.01, 8.978, 11.447], [9.492, 9.15, 9.193], [5.759, 1.071, 5.664], [3.595, 9.379, 7.261], [8.061, 5.026, 15.349], [4.992, 2.984, 10.354], [9.48, 6.137, 6.884], [1.918, 4.359, 11.8], [8.721, 3.647, 7.234], [3.735, 7.748, 5.252], [1.462, 9.094, 9.819], [0.486, 8.895, 5.627], [9.214, 1.983, 9.429], [7.864, 7.446, 9.91], [1.92, 6.02, 6.432], [4.563, 8.34, 8.065], [7.267, 1.991, 11.131], [1.916, 9.595, 5.182], [5.664, 5.578, 9.755], [0.292, 7.362, 5.058], [3.497, 7.661, 12.628], [5.617, 1.928, 11.413], [8.717, 0.44, 5.758], [3.476, 9.358, 5.632], [0.119, 4.393, 5.475], [10.071, 3.192, 6.469], [8.222, 1.0, 10.289], [9.642, 1.796, 5.757], [0.574, 0.648, 8.257], [4.652, 8.717, 12.293], [1.985, 1.774, 12.722], [5.444, 2.391, 12.912], [8.234, 5.179, 7.371], [7.178, 8.621, 18.001], [5.866, 0.78, 7.26], [5.475, 6.684, 22.144], [5.219, 9.194, 19.396], [3.726, 7.798, 21.853], [5.418, 7.588, 18.034], [5.474, 5.311, 23.616], [3.737, 5.031, 19.525], [0.228, 4.021, 23.244], [3.657, 1.196, 17.96], [1.977, 5.312, 23.615], [7.254, 0.982, 17.995], [7.226, 9.271, 23.24], [1.966, 2.572, 17.992], [0.229, 10.526, 21.657], [8.878, 3.796, 19.752], [7.291, 5.041, 19.625], [3.72, 7.319, 14.182], [1.975, 6.684, 22.141], [1.976, 10.561, 23.616], [8.976, 1.438, 22.14], [8.976, 5.314, 23.617], [1.976, 2.871, 23.67], [5.476, 8.121, 23.669], [0.265, 10.319, 19.512], [0.228, 5.275, 21.66], [9.075, 7.784, 17.982], [8.979, 6.399, 20.076], [1.955, 3.973, 19.575], [5.491, 1.206, 19.942], [0.298, 8.967, 17.929], [7.224, 5.276, 21.661], [7.226, 4.02, 23.243], [5.748, 2.067, 16.17], [8.976, 2.873, 23.668], [1.975, 8.12, 23.666], [3.726, 2.549, 21.853], [8.976, 8.124, 23.668], [8.034, 5.967, 17.888], [3.808, 3.74, 17.917], [3.629, 6.598, 18.252], [7.224, 10.525, 21.656], [8.74, 2.046, 16.161], [9.011, 1.166, 19.941], [0.249, 1.145, 17.971], [1.935, 1.193, 20.013], [7.226, 7.8, 21.852], [1.847, 2.877, 16.105], [2.203, 9.185, 19.453], [5.341, 2.494, 18.22], [1.846, 6.426, 20.045], [4.545, 8.614, 16.524], [9.086, 2.371, 18.249], [5.476, 1.435, 22.143], [8.983, 9.195, 19.626], [5.667, 6.454, 19.841], [8.975, 10.564, 23.609], [0.227, 9.271, 23.24], [3.726, 10.522, 21.659], [0.228, 2.552, 21.853], [7.164, 10.098, 19.518], [0.126, 5.019, 19.578], [3.727, 5.273, 21.658], [5.477, 2.871, 23.669], [5.477, 10.562, 23.615], [3.727, 9.268, 23.242], [1.938, 7.32, 16.272], [7.226, 2.552, 21.852], [1.976, 1.435, 22.144], [1.805, 7.545, 18.309], [0.226, 7.801, 21.851], [3.688, 10.518, 19.592], [8.975, 6.686, 22.144], [3.727, 4.02, 23.242], [3.131, 8.347, 15.518], [6.935, 7.924, 14.565], [-0.08, 10.198, 15.513], [9.072, 7.989, 16.046], [0.064, 3.707, 17.918], [10.204, 3.245, 12.435], [1.501, 6.538, 10.413], [7.778, 3.321, 13.484], [0.435, 5.028, 15.661], [8.98, 10.408, 11.198], [5.522, 3.902, 19.755], [9.934, 4.946, 10.573], [1.997, 8.228, 12.299], [3.592, 1.593, 14.596], [2.419, 9.815, 15.027], [0.201, 6.338, 18.033], [7.217, 1.135, 16.149], [7.054, 3.808, 17.688]]}, "run_times": ["melt and quench of 2 cells with the learned potential PET-MAD, 64 runs (162 atoms): 2,371 to 5,927 s each on 4 vCPUs (AMD EPYC, Intel Xeon).", "r²SCAN relaxation, 126 runs (162 atoms): 121 to 983 s each on 16 vCPUs (AMD EPYC, Intel Xeon).", "HSE06 single point, 4 runs (162 atoms): 377 to 1,024 s each on 16 vCPUs (AMD EPYC, Intel Xeon).", "r²SCAN relaxation (162 atoms): 635 s on 16 vCPUs (AMD EPYC)."]}